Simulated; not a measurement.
{"formula": "C12H14N4O6Zn", "space_group": "P-1", "property": "spin–orbit splittings at the band edges", "method": {"name": "r²SCAN with spin–orbit coupling", "program": "dft", "known_error": "In our tests on 11 semiconductors with no atom heavier than tellurium, r²SCAN's split-off energies were typically 5% under the measured ones (in Carrier and Wei, arXiv:cond-mat/0403409), while its gaps are usually too narrow, and its spin splittings have had only one test against measurement (Sakano et al., arXiv:1205.3005)."}, "notes": ["The bands, and so the gap, were made self-consistent with spin–orbit coupling, with no atom moved.", "The crystal has an inversion, which with time reversal keeps every level twofold, so no band's spins are split.", "Coordinates of k are in the reciprocal axes of the conventional cell.", "The remaining notes are on the crystal's structure and ground state.", "In a crystal of molecules, the gap in r²SCAN+rVV10 was typically 35 to 45% narrower than by G₀W₀ in our tests."], "structure": {"cell": {"a": 5.028, "b": 6.298, "c": 12.137, "alpha": 105.06, "beta": 90.53, "gamma": 112.57}, "sites": [["Zn", "1a", 0, 0, 0], ["C", "2i", 0.0098, 0.1126, 0.784], ["C", "2i", 0.0516, 0.1138, 0.6711], ["C", "2i", 0.1474, 0.7513, 0.1435], ["C", "2i", 0.2241, 0.8457, 0.7677], ["C", "2i", 0.262, 0.8458, 0.6537], ["C", "2i", 0.3952, 0.692, 0.5817], ["O", "2i", 0.1751, 0.7722, 0.0424], ["O", "2i", 0.2441, 0.6348, 0.1884], ["O", "2i", 0.3957, 0.2938, 0.0725], ["N", "2i", 0.0997, 0.9782, 0.8312], ["N", "2i", 0.1759, 0.9815, 0.6062], ["H", "2i", 0.024, 0.7799, 0.3681], ["H", "2i", 0.2262, 0.5286, 0.5256], ["H", "2i", 0.2992, 0.7408, 0.808], ["H", "2i", 0.3707, 0.4448, 0.1071], ["H", "2i", 0.4646, 0.2136, 0.4734], ["H", "2i", 0.4382, 0.686, 0.9716], ["H", "2i", 0.5175, 0.6365, 0.635]], "relaxed_in": "r²SCAN+rVV10", "starting_structure": "a measured one from the Crystallography Open Database"}, "values": {"r²SCAN_gap_without_the_coupling_eV": 2.68, "r²SCAN_gap_with_the_coupling_eV": 2.68, "valence_top_at": "zone-boundary point k = (0.5, 0, 0)", "conduction_bottom_at": "zone-boundary point k = (0.5, −0.5, 0)", "valence_spin_splitting_meV": 0, "valence_spin_splitting_coefficient_α_eV_Å": 0, "conduction_spin_splitting_meV": 0, "conduction_spin_splitting_coefficient_α_eV_Å": 0}, "ground_state": {"method": "r²SCAN+rVV10", "program": "dft", "energy_above_hull_meV_per_atom": 177, "magnetic_order": "none"}, "notes_on_the_results": {"notes": ["Without the coupling, neither edge is a threefold level that lies clear of the other bands, so no split-off energy is given.", "The remaining notes are on the crystal's structure and ground state.", "Its volume ends 11% smaller than in the measured structure from which it began. The calculation leaves out thermal and zero-point expansion."]}, "run_times": {"this_property": ["r²SCAN single point, 2 runs (37 atoms): 4 s (30 k-points) and 15 s (140 k-points) on 16 vCPUs (AMD EPYC).", "r²SCAN single point with band energies, 3 runs (37 atoms, 30 k-points): from 9 s (bands at 30 k-points) to 12 s (bands at 45 k-points) on 16 vCPUs (AMD EPYC), summing to 33 s.", "r²SCAN+SOC single point with band energies (37 atoms, 30 k-points, with a search for the band edges over many further k-points): 21 s on 16 vCPUs (AMD EPYC).", "Together these used 19 vCPU-minutes."]}}